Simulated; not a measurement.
{"formula": "YRhBC", "space_group": "P4/nmm", "property": "plasma frequency and Fermi velocity", "method": {"name": "r²SCAN", "program": "The DFT code and BoltzTraP2 26.3.1", "known_error": "In our tests on 28 metals, its plasma frequencies missed the measured ones by 13% in the median and were mostly too high, most of all in the magnets Fe and FeSn, at 1.7 and 2.6 times the measured."}, "notes": ["BoltzTraP2 interpolated the bands from 192 irreducible k-points. The sums over the Fermi surface are at 300 K, without spin–orbit coupling. The plasma frequency is Drude's, unscreened. All electrons are taken to have one mean free path λ, which isn't calculated. Correlations that make electrons heavier are left out."], "values": {"plasma_frequency_eV": 4.88, "rms_fermi_velocity_1e5_m_per_s": 5.91, "resistivity_times_mean_free_path_1e-16_ohm_m2": 12.8, "lowest_plasma_frequency_eV": 3.49, "highest_plasma_frequency_eV": 5.44, "resistivity_times_mean_free_path_along_best_axis_1e-16_ohm_m2": 10.7, "resistivity_times_mean_free_path_along_worst_axis_1e-16_ohm_m2": 21.6}, "structure": {"origin_choice": 2, "cell": {"a": 3.695, "c": 7.752}, "sites": [["Y", "2c", 0.25, 0.25, 0.338], ["Rh", "2a", 0.75, 0.25, 0], ["B", "2c", 0.25, 0.25, 0.8407], ["C", "2c", 0.25, 0.25, 0.6484]], "relaxed_in": "r²SCAN", "starting_structure": "a calculated one from the Alexandria database"}, "ground_state": {"method": "r²SCAN", "program": "dft", "energy_above_hull_meV_per_atom": 33, "magnetic_order": "none"}, "notes_on_the_results": {"notes": ["The plasma frequency is 5.44 eV in the ab plane and 3.49 along c, with a root mean square of 4.88. On their own k-mesh, these sums have 0.35 states per eV and atom at the Fermi level.", "The resistivity times λ is 10.7 × 10⁻¹⁶ Ω m² in the ab plane and 21.6 along c, with a harmonic mean of 12.8."]}, "run_times": {"this_property": ["r²SCAN single point with band energies, 2 runs (8 atoms, 432 k-points): 11 s (bands at 75 k-points) and 14 s (bands at 192 k-points) on 4 vCPUs.", "r²SCAN single point with band energies (8 atoms, 432 k-points, bands at 320 k-points): 8 s on 16 vCPUs (AMD EPYC).", "BoltzTraP2, band interpolation and Boltzmann transport, 2 runs (8 atoms, 9 bands): 5 s (75 irreducible k-points) and 8 s (192 irreducible k-points) on 4 vCPUs (AMD EPYC).", "Together these used 4.7 vCPU-minutes."]}}